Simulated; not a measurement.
{"formula": "SrGe2F6", "space_group": "C2/m", "property": "lattice thermal conductivity", "of": {"temperature_K": 300}, "method": {"name": "harmonic phonons by finite displacements in r²SCAN+rVV10", "program": "Our DFT code for the forces and phonopy 4.13 for the interpolation, with our own scripts for the force constants and sums", "known_error": "In our tests of r²SCAN, 11 of 136 crystals with a measured structure had an imaginary mode, and in 7 crystals whose lowest mode was at 20i to 73i cm⁻¹, VASP's lay within 9 cm⁻¹ of it."}, "notes": ["Wavevectors q are in the reciprocal axes of the conventional cell.", "The remaining notes are on the crystal's structure and ground state.", "The gap of a halide in r²SCAN+rVV10 is typically 25 to 35% too narrow, by our tests."], "caution": "Some of these results are doubtful; see the notes after them.", "structure": {"cell": {"a": 9.861, "b": 6.725, "c": 4.412, "beta": 79.77}, "sites": [["Sr", "2a", 0, 0, 0], ["Ge", "4i", 0.3339, 0, 0.4411], ["F", "4i", 0.1417, 0, 0.4185], ["F", "8j", 0.1388, 0.3026, 0.8517]], "relaxed_in": "r²SCAN+rVV10", "starting_structure": "a calculated one from the Alexandria database"}, "values": {"conductivity_W_per_m_K": null}, "ground_state": {"method": "r²SCAN+rVV10", "program": "our DFT code", "energy_above_hull_meV_per_atom": 96, "magnetic_order": "none"}, "notes_on_the_results": {"notes": ["No conductivity was calculated, since the Boltzmann equation needs every phonon to be real.", "There are imaginary modes at 2 of the 9 wavevectors that were calculated. The lowest calculated mode is 22i cm⁻¹ at q = (1, 0, 1/2). It has 94% of its kinetic energy on F. F moves furthest. So the crystal would probably distort at 0 K, unless zero-point motion prevents it. Heat can make such a structure stable, which harmonic phonons can't show.", "The remaining notes are on the crystal's structure and ground state.", "The crystal's relaxation moved far from the starting structure.", "The crystal's strongest bonds, judged by their lengths, formed layers before its relaxation, and now form a three-dimensional network."]}, "run_times": {"this_property": ["Our DFT code, r²SCAN+rVV10 single point, 76 runs: from 9 s (9 atoms, 64 k-points) to 22 s (18 atoms, 32 k-points) on 4 vCPUs (AMD EPYC), summing to 22 min.", "Our DFT code, r²SCAN+rVV10 single point, 30 runs (36 atoms, 16 k-points): 7 to 21 s each on 16 vCPUs, summing to 6.6 min.", "Our DFT code, r²SCAN DFPT permittivity and Born charges with their ground state (9 atoms, 64 k-points, further k-points of its own for the field's response): 10 s on 16 vCPUs (AMD EPYC).", "phonopy, phonon spectrum and thermal properties from given force constants (9 atoms): 4 s on 4 vCPUs (AMD EPYC).", "phonopy, phonon density of states from given force constants (9 atoms): 3 s on 4 vCPUs (AMD EPYC).", "Together these used 3.3 vCPU-hours."]}}